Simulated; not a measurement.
{"formula": "Bi2CoFeO6", "space_group": "P4mm", "property": "magnetic ordering temperature, exchange couplings and magnons", "method": {"name": "r²SCAN linear response, with a classical Monte Carlo", "program": "The DFT code and UppASD 6.0.2", "known_error": "On insulators it came within a fifth of the measured ordering temperature for 10 of 16 in our first test, but within a quarter for only 3 of 11 in a second, where it gave 0.5 to 5 times the measured one."}, "notes": ["The spins are turned slightly, with all the electrons free to relax, and the energy is mapped on E = −Σ J e·e over pairs of unit vectors, so a positive J favours parallel spins.", "The magnons are from linear spin-wave theory without anisotropy.", "The response is on a k-mesh of 64 points, with 212 empty bands and a smearing of 0.05 eV.", "The response leaves out the U with which the crystal was relaxed.", "The Curie–Weiss temperature is much rougher than an ordering temperature, and can have the wrong sign where couplings compete.", "A coupling's neighbours are the number of such pairs that an atom of its first site has, on average.", "For Cr, Mn, Fe and Ni, r²SCAN's couplings are about 1.1 to 1.7 times too strong (judging by Alaei et al., arXiv:2504.15764). Classical spins order too low, which partly hides that in the temperature.", "An element's sites are numbered as they come in the structure.", "The values leave out spin–orbit coupling.", "The remaining notes are on the crystal's structure and ground state.", "In our tests on oxides, the gap in r²SCAN with a U missed measured ones by 0.5 eV on average, and was about as often too wide as too narrow.", "With spin–orbit coupling a gap in r²SCAN+U is usually too narrow, so it needn't be nearer the real one than the gap without.", "r²SCAN+U can choose the wrong magnetic order, or give one to a crystal that really has none."], "structure": {"cell": {"a": 3.721, "c": 9.536}, "sites": [["Bi", "1a", 0, 0, 0], ["Bi", "1a", 0, 0, 0.4936], ["Co", "1b", 0.5, 0.5, 0.2123], ["Fe", "1b", 0.5, 0.5, 0.7105], ["O", "1b", 0.5, 0.5, 0.3971], ["O", "1b", 0.5, 0.5, 0.9004], ["O", "2c", 0.5, 0, 0.1383], ["O", "2c", 0.5, 0, 0.6327]], "relaxed_in": "r²SCAN+U (U = 2.3 eV on Co and 2.5 eV on Fe)", "starting_structure": "a calculated one from the Materials Project"}, "values": {"neel_temperature_K": 434, "mean_field_temperature_K": 749, "curie_weiss_temperature_K": -784, "model_keeps_the_order": true, "magnon_bandwidth_meV": 109, "fastest_magnon_speed_km_per_s": 33, "slowest_magnon_speed_km_per_s": 16, "mean_spins_with_what_they_induce_μB": {"Co": 3.71, "Fe": 4.81}, "chief_couplings": [{"pair": "Co–Co", "distance_Å": 3.72, "neighbours": 4, "spins": "opposed", "J_meV": -50.6}, {"pair": "Co–Co", "distance_Å": 5.26, "neighbours": 4, "spins": "parallel", "J_meV": -3.0}, {"pair": "Fe–Fe", "distance_Å": 3.72, "neighbours": 4, "spins": "opposed", "J_meV": -37.6}, {"pair": "Fe–Fe", "distance_Å": 5.26, "neighbours": 4, "spins": "parallel", "J_meV": -2.8}, {"pair": "Co–Fe", "distance_Å": 6.04, "neighbours": 4, "spins": "opposed", "J_meV": -2.5}, {"pair": "Co–Fe", "distance_Å": 6.06, "neighbours": 4, "spins": "opposed", "J_meV": -1.7}]}, "ground_state": {"method": "r²SCAN+U", "program": "dft", "energy_above_hull_meV_per_atom": 34, "magnetic_order": "antiferromagnetic"}, "notes_on_the_results": {"notes": ["In this calculation it is an insulator. The moments on O1 (0.36 μB) and O2 (0.28 μB) count as induced, and not as spins.", "All of one atom's couplings add up to: Co +204, Fe +153 meV. In such a sum each counts as positive where it favours this order. The model fades them out between 7 and 14 Å, and each sum is of the faded ones, though the chief couplings are given whole. In the model, parallel spins lie 194 meV per spin above this order, with the structure held.", "In the model this order is stable against every small turn, so no spiral, canting or other order lies lower.", "With the same couplings, quantum spins that all had one S would have mean-field and Curie–Weiss temperatures (S + 1)/S times as large as these classical ones. But the model's moments differ in size, and if the real spins do too, no such factor holds."]}, "run_times": {"this_property": ["r²SCAN single point (20 atoms, 75 k-points, spin-polarised, light settings): 44 s on 4 vCPUs (AMD EPYC).", "r²SCAN single point with exchange couplings (20 atoms, 64 k-points, spin-polarised): 4.2 min on 16 vCPUs (AMD EPYC).", "UppASD, classical Heisenberg Monte Carlo temperature scan with the model's ground state and spin waves (4 spins and 320 couplings per cell, supercells of some thousands of spins): 29 s on 16 vCPUs (AMD EPYC).", "Together these used 77 vCPU-minutes."]}}